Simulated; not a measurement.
{"formula": "MgO", "space_group": "Fm-3m", "property": "core-level shift in X-ray photoemission", "of": {"line": "O 1s", "reference": "IrO₂, in space group 136"}, "method": {"name": "r²SCAN without spin–orbit coupling, with a core electron taken out of one atom in a supercell of 54 atoms, and the valence electrons relaxed (ΔSCF). Our own script subtracts the reference crystal's result", "program": "VASP 6.6.1, with our DFT code and pydefect 0.10.1 for a charged supercell's images", "known_error": "In our tests on 16 lines of oxides with a gap, 11 shifts were 0.4 to 1.5 eV above the measured ones, by 1.1 on average, and the others, which were Ti's and those of the narrow-gap Bi₂O₂Se, were up to 0.8 below them."}, "notes": ["The hole leaves the supercell charged. The screening part includes a correction of +0.87 eV for its periodic images, with the electrons' permittivity of 3.0 that our DFT code gives in r²SCAN.", "Counted from the valence band's top, as the known error's measurements of such crystals are too, a shift tells as much of that top as of the atom's charge. Counted from the Fermi level, as most spectra are, the line would lie higher by up to that top's real distance from the conduction band. The top is r²SCAN's, whose error differs between kinds of state, so a small shift between two crystals with unlike tops may be the functional's.", "A positive shift is a higher binding energy than the reference's. The initial-state part is from the level's depth in the ground state, and the screening part is positive where the hole is screened less well than in the reference. Satellites, vibrations and surfaces are left out.", "The level's depth is from the crystal's own cell, and the screening part from two runs of the supercell with the same settings, with the hole and without. There the hole's atom is a species of its own, and the others may have softer PAW files.", "The reference was calculated at its measured structure.", "The remaining notes are on the crystal's structure and ground state.", "The gap in r²SCAN is typically 20 to 30% too narrow, by our tests."], "caution": "The crystal's structure or ground state is in some doubt; see the notes after the results.", "structure": {"cell": {"a": 4.204}, "sites": [["Mg", "4a", 0, 0, 0], ["O", "4b", 0.5, 0.5, 0.5]], "relaxed_in": "r²SCAN", "starting_structure": "a measured one from the Crystallography Open Database"}, "values": {"binding_energy_from_the_valence_band_top_eV": 528.31, "binding_energy_shift_eV": -1.69, "initial_state_part_eV": -4.25, "screening_part_eV": 2.56, "counted_from": "the valence band's top", "reference_counted_from": "the Fermi level"}, "ground_state": {"method": "r²SCAN", "program": "our DFT code", "energy_above_hull_meV_per_atom": 0, "magnetic_order": "none"}, "notes_on_the_results": {"notes": ["The remaining notes are on the crystal's structure and ground state.", "Learned potentials relaxed some other structures of this formula and put them higher, and DFT didn't calculate them, so one may still be lower."]}, "run_times": {"this_property": ["Our DFT code, r²SCAN DFPT permittivity and Born charges with their ground state (2 atoms, 8×8×8 k-mesh, 8×8×8 k-mesh for the density and further k-points of its own for the field's response): 3 s on 4 vCPUs (AMD EPYC).", "pydefect, image-charge correction: 1 s on 4 vCPUs (AMD EPYC).", "Its runs, timed or not, include those on its reference."]}}